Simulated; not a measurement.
{"formula": "SrIr3B2", "space_group": "P6/mmm", "property": "Mössbauer parameters", "of": {"nucleus": "193Ir"}, "method": {"name": "r²SCAN", "program": "dft", "known_error": "These runs use's own PAW data, which differ from the ground state's."}, "notes": ["Spin–orbit coupling is left out, which can move the gradients at and beside Ir. In our tests it moved some heavy elements' by next to nothing, and Bi's in Bi₂Se₃ by over half."], "values": {"sites": {"Ir": {"isomer_shift_mm_per_s": -0.17, "quadrupole_splitting_mm_per_s": 1.3, "Vzz_1e21_V_per_m2": 8.26, "asymmetry": 0.34, "Vzz_axis": "at right angles to c"}}}, "structure": {"cell": {"a": 5.686, "c": 2.934}, "sites": [["Sr", "1a", 0, 0, 0], ["Ir", "3g", 0.5, 0, 0.5], ["B", "2c", "1/3", "2/3", 0]], "relaxed_in": "r²SCAN", "starting_structure": "a calculated one, made by putting other elements into a structure from the Materials Project or the Crystallography Open Database and relaxing it with the learned potential PET-OMat"}, "ground_state": {"method": "r²SCAN", "program": "dft", "energy_above_hull_meV_per_atom": 34, "magnetic_order": "none"}, "notes_on_the_results": {"notes": ["The parameters are for atoms at rest. Velocities are for the γ ray of 73 keV. The splitting has the sign of eQVzz, for the ground level's tabulated quadrupole moment Q of +751 mb (Stone, IAEA, INDC(NDS)-0833, 2021).", "By Löwdin's projections in the DFT code, Ir's d orbitals hold 7.88 electrons, and dxy + dx²−y² − (dxz + dyz)/2 − dz² is −0.48, with z along the axis of Vzz. These counts move charge from anions to cations, so they compare only between sites with like neighbours, and to about 0.03 electron. A positive imbalance makes Vzz more positive, but uneven p orbitals, which aren't counted, often outweigh it.", "The isomer shift is against Ir metal, from the density at the nucleus by a straight line that is fitted to the measured shifts of 7 sites. So few sites make the known error itself unsure, and five of them are complex ions, which we calculated in salts of our own choice."]}, "run_times": {"this_property": ["r²SCAN single point with electric field gradients (6 atoms, 6,300 k-points): 1.9 min on 4 vCPUs (Intel Xeon).", "r²SCAN single point with electric field gradients on a coarser k-mesh as a check (6 atoms, 2,662 k-points): 12 s on 4 vCPUs (Intel Xeon).", "r²SCAN single point (6 atoms, 1,377 k-points): 10 s on 4 vCPUs (AMD EPYC).", "Together these used 9.2 vCPU-minutes."]}}